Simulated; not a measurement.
{"material": "Cm ScAl₃N₄(010) on Fm-3m Au(111)", "what": "A dielectric film's permittivity, and the inverse capacitance of its ideal interface, calculated in r²SCAN+rVV10", "check_against_measurements": "The interface capacitance from this method failed its check against measurements, so it is only an ideal, abrupt interface's and shouldn't be taken for a real device's. On six measured capacitors it did worse than guessing, being about 60 m²/F too low for two of amorphous Al₂O₃, for which sapphire stood in, and from 7 too low to 9 too high for the others. The permittivities were far better than guessing, but also missed the bars that were set beforehand: the static one through a few crystals with soft modes, and the electronic one narrowly.", "cell": {"method": "Both lattices are from r²SCAN+rVV10 in VASP, and the electrode is strained to fit the film. This is the pair's smallest fit, whose faces needn't be those that would grow. The learned potential PET-MAD, with D3's dispersion, relaxed 32 placings and chose the endings and how the two lie. r²SCAN+rVV10 in our DFT code then relaxed the stack to 0.01 eV/Å, within any symmetry that it nearly had, and with the electrode's last 3 Å held where that potential left it. The DFT runs have no spin. It wasn't searched for unstable modes, and nothing tests whether the two would react.", "film": {"bulk_lattice_lengths_A": [11.554, 3.202, 5.592], "atoms": 112, "thickness_between_outer_atoms_A": 21.2, "plane_at_the_interface_before_relaxing": "1 Sc and 3 Al and 4 N"}, "electrode": {"bulk_lattice_lengths_A": [4.112, 4.112, 4.112], "atoms": 40, "thickness_between_outer_atoms_A": 9.9, "plane_at_the_interface_before_relaxing": "8 Au", "strain_in_the_plane": "+0.4% and −3.8%"}, "shortest_distance_across": "2.19 Å, from the electrode's Au to the film's N"}, "warnings": ["The film is one ordered cell that stands in for an alloy, and its face is named on that cell's axes."], "definitions": "The permittivity is along the film's normal. For a film of thickness t, 1/C per area is t/(ε ε₀) plus this one interface's inverse capacitance, and a capacitor's other interface adds its own. t counts from where the film would begin if all its atoms had the density of its middle, and each Å by which that plane is moved into the film adds 11.29/ε m²/F. A negative value only means that the film acts thinner than t. The added oxide thickness is the same quantity in Å of SiO₂. The electrode's imperfect screening is included. A small part of that, the Fermi level's rise within its bands, was worked out from its levels outside the program. Here t counts from 1.35 Å above the electrode's highest atom. Our DFT code's own output counts t from the input's dielectric_boundary, midway between the two sides, and lacks that small part, so it prints another value.", "with_relaxed_ions": {"method": "r²SCAN+rVV10, on 5×3 k-points with 0.15 eV of Gaussian smearing. A charged sheet over the film draws in 3×10¹² electrons per cm², and the values come from a straight line through the potential's change in the film. The ions relax in its field, at 0 K, with the film free along its normal and in shear but clamped in its plane. Constant forces cancel those that the first relaxation left.", "program": "Our DFT code (PAW, 500 eV)", "known_error": "The permittivity was a median of 4% from measurements at room temperature, on 39 crystals, but four of the five measured above 30 came out 18 to 110% too high. The inverse capacitance failed its check, and in trials on about 40 stacks a thicker film, a tighter relaxation or an electrode's finer k-mesh moved it by up to 0.8 m²/F, but for one that then fell into another structure.", "errors_from_the_lines_bend_and_any_leak_alone": {"permittivity": 0.05, "inverse_capacitance_m2_per_F": 0.07}, "static_permittivity": 9.18, "inverse_interface_capacitance_m2_per_F": -1.2, "added_oxide_thickness_A": -0.4}, "with_frozen_ions": {"method": "r²SCAN+rVV10, on 5×3 k-points with 0.15 eV of Gaussian smearing. A charged sheet over the film draws in 3×10¹² electrons per cm², and the values come from a straight line through the potential's change in the film. The ions are frozen.", "program": "Our DFT code (PAW, 500 eV)", "known_error": "The permittivity was 5% too high on average, against 36 measured crystals. This inverse capacitance wasn't compared with measurements. A k-mesh twice as fine moved it by up to 0.3 m²/F on ten electrodes. VASP repeated it within 0.5 on five of the six stacks that had a value in both codes.", "errors_from_the_lines_bend_and_any_leak_alone": {"permittivity": 0.02, "inverse_capacitance_m2_per_F": 0.1}, "electronic_permittivity": 4.81, "inverse_interface_capacitance_m2_per_F": -1.5, "added_oxide_thickness_A": -0.5}, "bulk_crystal": {"method": "The dielectric response of the film's bulk crystal in r²SCAN+rVV10, along the film's normal, at 0 K and in a fixed cell", "program": "our DFT code", "known_error": "Against measurements, the electronic value was 5% too high on average (41 crystals). The static one was a median of 5% off (43), but up to 60% too high where a mode is soft, and over three times too high in rutile.", "pressure_at_this_lattice_GPa": -0.2, "static_permittivity": 9.08, "electronic_permittivity": 4.82}, "structure": {"about": "As relaxed above. The first 112 atoms are the film's.", "cell_in_the_plane_A": [[5.592, 0.0], [0.0, 10.111]], "symbols": "Sc Al Al Al N N N N Sc Al Al Al N N N N Sc Al Al Al N N N N Sc Al Al Al N N N N Sc Al Al Al N N N N Sc Al Al Al N N N N Sc Al Al Al N N N N Sc Al Al Al N N N N Sc Al Al Al N N N N Sc Al Al Al N N N N Sc Al Al Al N N N N Sc Al Al Al N N N N Sc Al Al Al N N N N Sc Al Al Al N N N N Au Au Au Au Au Au Au Au Au Au Au Au Au Au Au Au Au Au Au Au Au Au Au Au Au Au Au Au Au Au Au Au Au Au Au Au Au Au Au Au", "positions_A": "2.74 5.00 39.10; 4.52 2.72 38.48; 3.05 0.12 38.65; 4.46 7.66 38.58; 4.66 4.48 38.77; 2.90 1.93 38.71; 4.59 9.40 39.03; 2.83 6.92 38.69; 0.08 10.06 37.43; 1.92 7.61 37.25; 5.63 5.11 37.31; 1.88 2.55 37.26; 2.05 9.52 37.27; 0.05 7.06 37.24; 1.76 4.41 37.41; 0.05 2.03 37.20; 2.84 5.05 35.79; 4.75 2.62 35.60; 2.89 0.06 35.67; 4.69 7.61 35.63; 4.84 4.53 35.66; 2.88 2.03 35.65; 4.63 9.49 35.76; 2.84 7.12 35.63; 0.07 10.11 34.12; 1.96 7.69 34.05; 0.10 5.13 34.08; 1.92 2.58 34.06; 2.06 9.59 34.07; 0.09 7.09 34.06; 1.84 4.45 34.13; 0.07 2.08 34.04; 2.87 5.07 32.51; 4.77 2.65 32.45; 2.90 0.08 32.48; 4.72 7.63 32.46; 4.87 4.55 32.47; 2.90 2.05 32.47; 4.63 9.50 32.50; 2.86 7.15 32.46; 0.07 10.13 30.89; 1.98 7.71 30.87; 0.11 5.14 30.88; 1.93 2.58 30.87; 2.07 9.61 30.87; 0.11 7.10 30.87; 1.84 4.45 30.89; 0.08 2.10 30.86; 2.87 5.08 29.28; 4.77 2.65 29.27; 2.91 0.09 29.28; 4.73 7.64 29.27; 4.87 4.56 29.27; 2.91 2.05 29.27; 4.63 9.51 29.28; 2.87 7.16 29.27; 0.08 10.14 27.67; 1.98 7.71 27.68; 0.11 5.14 27.67; 1.93 2.58 27.67; 2.07 9.61 27.68; 0.11 7.10 27.68; 1.84 4.45 27.67; 0.07 2.10 27.67; 2.87 5.08 26.06; 4.77 2.65 26.08; 2.90 0.09 26.08; 4.73 7.64 26.08; 4.86 4.56 26.07; 2.90 2.05 26.07; 4.63 9.51 26.07; 2.87 7.16 26.08; 0.07 10.13 24.45; 1.97 7.70 24.49; 0.10 5.14 24.47; 1.92 2.58 24.48; 2.07 9.61 24.49; 0.10 7.10 24.48; 1.83 4.45 24.45; 0.07 2.10 24.49; 2.86 5.06 22.82; 4.76 2.64 22.89; 2.89 0.08 22.88; 4.72 7.63 22.89; 4.85 4.55 22.88; 2.88 2.05 22.88; 4.62 9.51 22.84; 2.86 7.14 22.90; 5.64 10.11 21.20; 1.96 7.68 21.32; 0.08 5.12 21.28; 1.89 2.57 21.29; 2.03 9.59 21.32; 0.09 7.08 21.31; 1.82 4.44 21.19; 5.63 2.08 21.31; 2.83 5.03 19.52; 4.71 2.60 19.71; 2.82 0.06 19.70; 4.69 7.61 19.72; 4.80 4.49 19.69; 2.87 2.01 19.70; 4.53 9.46 19.62; 2.87 7.09 19.74; 5.47 10.04 17.93; 1.87 7.73 18.29; 0.08 5.13 18.18; 1.79 2.49 18.21; 1.82 9.55 18.27; 0.18 6.97 18.31; 1.72 4.32 17.96; 0.07 1.90 18.28; 0.16 8.71 6.00; 0.15 7.03 8.50; 1.56 7.86 10.88; 0.21 8.72 13.27; 0.11 7.20 15.92; 4.35 1.12 6.00; 4.35 9.56 8.50; 0.17 0.31 10.90; 4.36 1.26 13.27; 4.37 9.65 15.47; 2.95 8.71 6.00; 2.95 7.03 8.50; 4.36 7.89 10.89; 2.96 8.75 13.21; 2.94 7.16 15.92; 1.55 1.12 6.00; 1.55 9.56 8.50; 2.96 0.35 10.89; 1.55 1.20 13.35; 1.64 9.66 15.72; 0.16 3.65 6.00; 0.15 1.98 8.50; 1.56 2.84 10.92; 0.18 3.72 13.43; 0.06 2.11 15.88; 4.35 6.18 6.00; 4.35 4.50 8.50; 0.17 5.35 10.95; 4.37 6.26 13.39; 4.43 4.66 15.91; 2.95 3.65 6.00; 2.95 1.98 8.50; 4.36 2.88 10.91; 2.97 3.75 13.36; 2.90 2.04 15.83; 1.55 6.18 6.00; 1.55 4.50 8.50; 2.96 5.38 10.94; 1.57 6.23 13.44; 1.68 4.60 15.80"}, "run_times": ["structure search with the learned potential PET-MAD and D3 (152 atoms): 272 s on 16 vCPUs (Intel Xeon).", "r²SCAN+rVV10 relaxation of the stack in our DFT code (152 atoms): 461 s on 32 vCPUs (AMD EPYC).", "r²SCAN+rVV10 gating of the stack with frozen ions in our DFT code (152 atoms): 603 s on 32 vCPUs (AMD EPYC).", "r²SCAN+rVV10 gating of the stack with relaxed ions in our DFT code (152 atoms): 1,998 s on 60 vCPUs (Intel Xeon).", "r²SCAN+rVV10 dielectric response of the bulk crystal in our DFT code (8 atoms): 58 s on 16 vCPUs (AMD EPYC)."]}